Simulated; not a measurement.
{"fragment": "CH3I", "formula": "CH3I", "face": "Mo₃Si(110)", "about": "Part of a network of reactions for the thermal atomic layer deposition of Mo3Si on itself. The slab was cut from the crystal at rev-vdW-DF2's lattice (a = 4.891 Å), and is 6.7 Å thick, with its lowest 44% of atoms held and Si outermost. In rev-vdW-DF2 it had the lowest surface energy of 15 endings of 5 low-index faces that aren't polar, each in its smallest cell, at chemical potentials midway between those of the film's equilibria with its two neighbouring solids. In rev-vdW-DF2's tests of this slab with Cl, CO and an adatom, a finer k-mesh than the energies' moved an energy of adsorption by up to 0.008 eV (0.5%), a wider cell (where the site was the same) by 0.005 eV (0.3%), and more held layers by 0.05 eV (3.1%), where the percentages are of those energies' mean size.", "method": "Plane-wave PAW DFT. rev-vdW-DF2 made the structures and vibrations, from starts that learned potentials proposed, and r²SCAN+rVV10, optB88-vdW and RPBE are single points on those structures. optB88-vdW is close kin to rev-vdW-DF2, so their agreement shows little, and RPBE has no dispersion, so it binds large fragments too weakly. A star marks what is adsorbed. Each fragment is alone in its cell on a clean face, where a film that grows is crowded and rough. Energies are electronic, with no zero-point energy unless they say so. The slab is Mo48Si24, with its lowest 32 atoms held, in a cell of 1.35 nm² by 25 Å, with a dipole correction. Its k-mesh is 2×2 shifted for structures and 3×3 shifted for energies, which are extrapolated from a Gaussian smearing of 0.2 eV. Each energy had a search for lower electronic states. rev-vdW-DF2's also tested for a magnet, and the other methods have spin only where it found one. Free molecules and solids were relaxed in rev-vdW-DF2 too, in cells and meshes of their own, and each method has one cutoff for them and the slab. Atoms count as bonded within 1.22 times the sum of their covalent radii plus 0.1 Å, and hollows of different stacking aren't told apart. Wavenumbers are with the slab held still, so by the reduced mass the stretch of a bond to one of its atoms is too low, by up to about half where that atom is much the lighter.", "search": "The learned potential PET-MAD relaxed 40 starts, which were made by docking it at random sites. It then tried 16 changes to the lowest. Another learned potential relaxed 96 more starts. DFT relaxed 5 of the proposed structures.", "known_errors": ["Against 9 binding energies of H, O and small molecules on Ru, Rh and Ir, derived from measurements, the mean absolute error was 0.33 eV (29% of the mean size) in rev-vdW-DF2, 0.49 (43%) in r²SCAN+rVV10, 0.33 (29%) in optB88-vdW and 0.29 (25%) in RPBE. In rev-vdW-DF2, all of them were too strong. RPBE's error is mostly that of NH₃ and two alkanes, which it binds too weakly or not at all. In rev-vdW-DF2, 7 differences between them of over 0.2 eV (0.61 on average) were 25% off, and 100% had the right sign. So rev-vdW-DF2 missed our pass mark (0.2 eV and 25%, with differences under 50% off and 85% right in sign). Trends between faces are barely tested. No measured case had a halogen, a precursor or a large ligand, or was on Mo or a compound.", "A random 75 early fragments were searched again, about three times as hard and from another seed. In rev-vdW-DF2 that found a state over 0.1 eV lower (3% of a mean formation energy) in 6 of them, by at most 0.8 eV. The larger ones among them had had about 50 to 65 starts on PET-MAD, where later ones have 112."], "adsorption_energy_eV": {"reaction": "CH3I(g) → CH3I*", "rev-vdW-DF2": -0.77, "r²SCAN+rVV10": -0.81, "optB88-vdW": -0.79, "RPBE": -0.14, "range": "0.67 eV, 107% of their mean size (0.04 eV without RPBE)", "signs": "agree"}, "formation_energy_eV": {"reaction": "CH4(g) + HI(g) → CH3I* + H2(g)", "rev-vdW-DF2": -0.11, "r²SCAN+rVV10": -0.08, "optB88-vdW": -0.15, "RPBE": 0.59, "range": "0.74 eV, 318% of their mean size (0.07 eV without RPBE)", "signs": "differ, but only by RPBE's"}, "desorption": {"about": "Whole, by detailed balance with an ideal gas, assuming that every collision sticks with no barrier, on 15 sites a nm². It may react sooner. The adsorbate's atoms vibrate harmonically on a rigid slab, with imaginary modes and those under 50 cm⁻¹ raised to that, which understates the entropy of what is loosely bound.", "°C": [200, 300, 400], "rev-vdW-DF2_zero_point_change_on_adsorbing_eV": 0.02, "free_energy_of_adsorption_at_10_Pa_eV": {"rev-vdW-DF2": [0.37, 0.59, 0.81], "r²SCAN+rVV10": [0.33, 0.55, 0.77], "optB88-vdW": [0.35, 0.58, 0.8]}, "log10_rate_constant_per_s": {"rev-vdW-DF2": [7.8, 9.0, 9.8], "r²SCAN+rVV10": [7.3, 8.7, 9.6], "optB88-vdW": [7.6, 8.9, 9.7], "range": [0.5, 0.3, 0.2]}, "unbound_at_this_structure_or_too_weakly_bound_for_a_rate_in": ["RPBE"]}, "in_rev-vdW-DF2": {"bonded": "I to 1 Mo", "bonds_to_the_slab_Å": {"I5–Mo(s)": [2.88]}, "own_bonds_Å": {"C1–H2": 1.09, "C1–H3": 1.09, "C1–H4": 1.09, "C1–I5": 2.18}, "bader_charge_e": 0.05, "bader_charges_e": {"C1": -0.17, "H2": 0.05, "H3": 0.05, "H4": 0.06, "I5": 0.07}, "work_function_eV": {"clean": 4.7, "with_it": 4.17}, "d_band_centre_of_the_bonded_atoms_when_clean_eV": -0.28, "largest_move_of_a_slab_atom_Å": 0.14, "wavenumbers_cm-1": "7 37 54 87 122 133 465 836 842 1199 1397 1400 2978 3093 3101", "structure_Å": "C1 0.00 0.00 3.36; H2 1.05 0.18 3.12; H3 -0.20 0.09 4.43; H4 -0.35 -0.95 2.94; I5 -1.18 1.56 2.39; Mo(s) -1.25 1.08 -0.46"}, "run_times": ["a search for a fragment's poses with the learned potential PET-MAD (77 atoms): 315 s on 16 vCPUs (AMD EPYC).", "relaxations with a learned potential, and not DFT (77 atoms): 12 s on one shared H100.", "rev-vdW-DF2 relaxation of a slab, 6 runs (72 to 77 atoms): 31 to 337 s each on 16 vCPUs (AMD EPYC).", "rev-vdW-DF2 single point on a slab, with a search for lower electronic states, 3 runs (72 to 77 atoms): 15 to 367 s each on 16 vCPUs (AMD EPYC).", "r²SCAN+rVV10 single point on a slab, with a search for lower electronic states, 2 runs (72 to 77 atoms): 108 to 286 s each on 16 vCPUs (AMD EPYC).", "optB88-vdW single point on a slab, with a search for lower electronic states, 2 runs (72 to 77 atoms): 43 to 68 s each on 16 vCPUs (AMD EPYC).", "RPBE single point on a slab, with a search for lower electronic states, 2 runs (72 to 77 atoms): 35 to 71 s each on 16 vCPUs (AMD EPYC).", "rev-vdW-DF2 force constants of an adsorbate by finite differences in the DFT code (77 atoms): 697 s on 16 vCPUs (AMD EPYC)."]}